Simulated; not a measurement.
{"formula": "LaTe3", "space_group": "Cmcm", "property": "relaxed structure and ground state", "method": {"name": "PBE0", "program": "dft", "in_general": "The crystal is relaxed with density functional theory in a plane-wave PAW code, using PBE0, a hybrid functional with a quarter of exact exchange, with spin. DFT starts from a learned potential's guess (PET-MAD or PET-OMat) where that lies near the starting structure, and from the starting structure too where the guess goes far. A few collinear magnetic orders are tried wherever a moment survives, and the relaxation keeps the starting symmetry unless such an order lowers it. All this is at 0 K, for perfectly ordered crystals, without zero-point energy, spin–orbit coupling, a Hubbard U or long-range dispersion forces. Here r²SCAN relaxes each crystal first and searches its magnetic orders. PBE0 then relaxes it again on a coarser k-mesh, and its energy is corrected to the usual mesh by the change that r²SCAN shows between the two. In HSE06, where we tested it, that leaves an error of about 2 meV per atom in an insulator, and up to 20 in a metal. Where both functionals give a crystal no moments and a gap of over 0.15 eV, and r²SCAN shows that the coarser mesh displaces its structure, that is corrected in the same way."}, "notes": ["PBE0 began from r²SCAN's result, and ran on a coarser k-mesh. Its energy is corrected to the usual mesh by the change that r²SCAN shows between the two, which in a metal leaves it uncertain by 5 to 20 meV per atom."], "values": {"volume_Å3_per_atom": 33.22, "density_g_per_cm3": 6.52, "formation_energy_eV_per_atom": -1.234, "band_gap_eV": 0.0, "magnetic_order": "none"}, "structure": {"cell": {"a": 4.429, "b": 27.316, "c": 4.394}, "sites": [["La", "4c", 0, 0.1712, 0.25], ["Te", "4c", 0, 0.2943, 0.25], ["Te", "4c", 0, 0.5767, 0.25], ["Te", "4c", 0, 0.9239, 0.25]], "relaxed_in": "PBE0", "starting_structure": "a calculated one from the Materials Project", "before_relaxation": {"space_group": "Cmcm", "cell": {"a": 4.428, "b": 27.172, "c": 4.431}, "sites": [["La", "4c", 0, 0.1705, 0.25], ["Te", "4c", 0, 0.295, 0.25], ["Te", "4c", 0, 0.5734, 0.25], ["Te", "4c", 0, 0.9265, 0.25]]}}, "notes_on_the_results": {"notes": ["Relaxed LaTe₃: space group Cmcm, 8 atoms in the primitive cell, 33.22 Å³ per atom, 6.52 g/cm³", "Neighbours: La has 9 Te (4 at 3.26, 1 at 3.36 and 4 at 3.40 Å). Te1 has 5 La (4 at 3.26 and 1 at 3.36 Å). Te2 has 4 Te at 3.12 Å and 2 La at 3.40 Å. Te3 has 4 Te at 3.12 Å and 2 La at 3.40 Å.", "The strongest bonds, judged by their lengths, form layers, and the shortest contact between those is Te–Te at 4.70 Å.", "Formation energy: −1.234 eV per atom, from double hcp La (space group P6_3/mmc) and trigonal Te (space group P3_121).", "Magnetism: no moments. No lower state with moments came from a search in r²SCAN.", "r²SCAN had relaxed the crystal to 33.36 Å³ per atom.", "Band gap (PBE0): none, so it is a metal."]}, "run_times": {"this_calculation": ["r²SCAN single point, 6 runs (8 atoms): from 6 s (60 k-points) to 23 s (120 k-points, spin-polarised, light settings) on 4 vCPUs, summing to 82 s.", "r²SCAN relaxation, 2 runs (8 atoms): 16 s (144 k-points, 8 steps) and 24 s (495 k-points, 7 steps) on 16 vCPUs.", "PBE0 relaxation (8 atoms, 60 k-points, 5 steps): 8.7 min on 16 vCPUs (AMD EPYC).", "Together these used 2.6 vCPU-hours."]}}